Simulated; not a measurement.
{"formula": "MgZn2Se3", "space_group": "Cc", "property": "point defect", "of": {"defect": "Fe on Mg's site"}, "method": {"name": "HSE06 supercell at one k-point, with the atoms held where r²SCAN left them after a search in PBEsol, and corrected for its size", "program": "VASP 6.6.1, with our DFT code for the band gap and the permittivities, and pydefect 0.10.1 for the correction", "known_error": "Twelve levels of V to Ni in five semiconductors, none an oxide or halide, lay 0.2 eV too near the valence band on average and up to 0.75."}, "notes": ["Charges from +2 to −2 were calculated, in a supercell of 48 atoms whose images lie 10.8 Å apart. There, at one mean-value k-point, away from Γ, VASP relaxed 23 defect structures with PBEsol, and then, with r²SCAN, the best at each charge that the defect held. A relaxation stops, often at its first step in the second functional, once it is predicted to gain under 4 meV more in the first or 8 meV in the second, and that gain is counted. One that runs out of steps may have up to 50 meV left. The size correction (after Kumagai and Oba) uses a static permittivity of 8.4 to 8.5 by axis.", "Where Fe has a partly filled d or f shell, its levels are less sure, since its structures and spins come from semilocal functionals, and a hybrid too can misplace such a shell.", "An electron that might trap itself beside it wasn't sought. Only the nearest neighbours are listed, so longer bonds may be left out.", "The remaining notes are on the crystal's structure and ground state.", "The gap in r²SCAN is typically 20 to 30% too narrow, by our tests."], "caution": "Some of these results are doubtful; see the notes after them.", "values": {"host_band_gap_eV": 2.78, "stable_charges": [1, 0], "transition_levels": [{"charges": "+1/0", "above_valence_band_eV": 0.44, "below_conduction_band_eV": 2.34}]}, "structure": {"cell": {"a": 7.051, "b": 12.238, "c": 7.042, "beta": 109.34}, "sites": [["Mg", "4a", 0, 0.0856, 0], ["Zn", "4a", 0.0007, 0.2527, 0.5005], ["Zn", "4a", 0.0019, 0.4172, 0.0005], ["Se", "4a", 0.37, 0.411, 0.1162], ["Se", "4a", 0.3714, 0.2432, 0.629], ["Se", "4a", 0.3861, 0.0824, 0.1296]], "relaxed_in": "r²SCAN", "starting_structure": "a calculated one from the Alexandria database"}, "ground_state": {"method": "r²SCAN", "program": "our DFT code", "energy_above_hull_meV_per_atom": 13, "magnetic_order": "none"}, "notes_on_the_results": {"notes": ["VASP then ran HSE06 on three of the defect's structures and on the perfect cell, with the atoms held. Those are the states that were stable in r²SCAN or might become so, with any other spin that lay lowest in PBEsol but that neither of the two could hold, and the hybrid hasn't tested any other charge. The valence-band top is the perfect cell's highest level, moved by r²SCAN's step from its k-point to the true top, and the gap of 2.8 eV is HSE06's by our DFT code.", "As the Fermi level rises through the gap, the defect's charge goes from +1 to 0. (+1/0) lies 0.44 eV above the valence-band top and 2.34 eV below the conduction-band bottom. No negative state was found to be stable in the gap (though the crossing (0/−1) lies only 0.23 eV inside the conduction band).", "Counting from the valence-band top, the study from r²SCAN's energies, in the same gap, has (+1/0) at 0.95 eV; (0/−1) at 2.67 eV.", "At a charge of 0, with four unpaired electrons and 96% of the atoms' spin on one Fe, it has 4 Se at 2.49 Å, where Mg had 4 Se at 2.56 Å. At a charge of +1, with five unpaired electrons and 86% of the atoms' spin on one Fe, it has 4 Se at 2.44 Å, where Mg had 4 Se at 2.56 Å.", "HSE06 often makes so wide a gap too narrow, by a few tenths of an eV or, in the widest, by over 2 eV, so levels may lie further from one edge or both than is given, and one just inside the true gap may be missed."]}, "run_times": {"this_property": ["Our DFT code, r²SCAN single point (12 atoms, 36 k-points): 13 s on 4 vCPUs (AMD EPYC).", "Our DFT code, HSE06 single point (12 atoms, 36 k-points): 69 s on 16 vCPUs (AMD EPYC).", "Our DFT code, r²SCAN single point with band energies (12 atoms, 4×4×4 k-mesh, bands at 4 k-points): 18 s on 4 vCPUs (AMD EPYC).", "Our DFT code, r²SCAN DFPT Γ-point phonons, permittivity and Born charges with their ground state (12 atoms, 60 k-points, 5×5×5 k-mesh for the density and further k-points of its own for the field's response): 1.8 min on 16 vCPUs (AMD EPYC).", "pydefect, finite-size charge corrections, 25 runs: 2 to 4 s each on 4 vCPUs (AMD EPYC), summing to 72 s.", "Its runs, timed or not, include those on the perfect crystal, and the semilocal search for the defect's structures."]}}